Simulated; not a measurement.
{"formula": "NbIr", "space_group": "P4/mmm", "property": "relaxed structure and ground state", "method": {"name": "vdW-DF3-opt2", "program": "VASP 6.6.1", "in_general": "The crystal is relaxed with density functional theory in VASP, a plane-wave PAW code, using vdW-DF3-opt2, a nonlocal van der Waals functional, with spin. DFT starts from a learned potential's guess (PET-MAD or PET-OMat) where that lies near the starting structure, and from the starting structure too where the guess goes far. A few collinear magnetic orders are tried wherever a moment survives, and the relaxation keeps the starting symmetry unless such an order lowers it. All this is at 0 K, for perfectly ordered crystals, without zero-point energy, spin–orbit coupling or a Hubbard U. VASP gives the energies, forces and stresses, and our own optimiser moves the atoms and the cell, with the stress corrected for the finite cutoff."}, "structure": {"cell": {"a": 2.856, "c": 3.874}, "sites": [["Nb", "1a", 0, 0, 0], ["Ir", "1d", 0.5, 0.5, 0.5]], "relaxed_in": "vdW-DF3-opt2", "starting_structure": "a measured one from the Crystallography Open Database", "before_relaxation": {"space_group": "P4/mmm", "cell": {"a": 2.848, "c": 3.863}, "sites": [["Nb", "1a", 0, 0, 0], ["Ir", "1d", 0.5, 0.5, 0.5]]}}, "values": {"volume_Å3_per_atom": 15.8, "density_g_per_cm3": 14.98, "formation_energy_eV_per_atom": -0.545, "band_gap_eV": 0.0, "magnetic_order": "none"}, "measured": ["Measured at an unlisted temperature: a = 2.848 Å and c = 3.863 Å (Giessen and Grant, Acta Crystallographica, 1964; COD 2310164). The relaxed volume is 0.8% larger."], "notes_on_the_results": {"notes": ["Relaxed NbIr: space group P4/mmm, 2 atoms in the primitive cell, 15.80 Å³ per atom, 14.98 g/cm³", "Neighbours: Nb has 8 Ir at 2.80 Å and 4 Nb at 2.86 Å [cuboctahedron]. Ir has 8 Nb at 2.80 Å and 4 Ir at 2.86 Å [cuboctahedron].", "Formation energy: −0.545 eV per atom, from bcc Nb (space group Im-3m) and fcc Ir (space group Fm-3m).", "Magnetism: no moments. No lower state came from starting with parallel or opposed spins.", "Band gap (vdW-DF3-opt2): none, so it is a metal. The density of states at the Fermi level, averaged over about 0.1 eV, is 0.81 per eV per atom."]}, "run_times": {"this_calculation": ["VASP, vdW-DF3-opt2 single point, 9 runs (light settings): from 13 s (2 atoms, 150 k-points, spin-polarised) to 66 s (4 atoms, 600 k-points, spin-polarised) on 16 vCPUs, summing to 5.0 min.", "The learned potential PET-OMat, finite-difference Hessian to precondition DFT's relaxation, 2 runs (2 atoms): 10 to 14 s each on 4 vCPUs (Intel Xeon).", "VASP, vdW-DF3-opt2 relaxation, 2 runs (2 atoms): 71 s (1,372 k-points, 4 steps) and 77 s (3,380 k-points, 3 steps) on 16 vCPUs (AMD EPYC).", "VASP, vdW-DF3-opt2 single point with band energies (2 atoms, 1,372 k-points, bands at 315 k-points): 35 s on 16 vCPUs (AMD EPYC).", "Together these used 2.2 vCPU-hours."]}}